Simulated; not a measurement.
{"formula": "GaAl7N8", "space_group": "Cm", "property": "a dopant's or impurity's charge states, levels and formation energy", "of": {"defect": "Er on Ga's site"}, "series": ["Guests on Ga's site in GaAl7N8 (Cm)", "Er on Ga's site in different crystals"], "results": {"r²SCAN": {"method": {"name": "r²SCAN supercell at one k-point, searched from several starting structures in PBEsol, corrected for its size, and set against HSE06's band edges, with the energies of the states that are stable or nearly so from a larger supercell of 128 atoms, with the 4f electrons of Er held in the core, as many as Er³⁺ has", "program": "VASP 6.6.1 for the supercells and the alignment of the band edges, and our DFT code for the host's permittivities, gap in HSE06 and competing phases, with our own scripts for the search, the relaxations and the size correction", "known_error": "As it's run here, against 16 measured levels of s and p elements on a site (12 in Si or Ge), this method was 0.09 eV off on average, or 7% of the gap (34% at worst), where guessing mid-gap is 31% off. That passed our mark. It gave no value for 2 more. The tests of the method as it's run here weren't blind: the calculation, and our rules for which values count, were refined after results on those cases had been seen, though nothing was fitted to them. Any level at which the 4f shell of Er gains or loses an electron is missing, and so is any charge that needs one. Localised holes have come out as much as 0.8 eV too deep, which for Zn in Ga₂O₃ was 108% of the measured depth. Formation energies were checked only for 8 interstitial 3d metals in Si, and were 0.43 eV (16%) from measured ones on average, and mostly too low.", "formation_energies": "They are VASP's, all raised by 0.28 eV, which is our DFT code's difference from it on single points at a charge of 0, each with its own elements. That is because VASP's PAW files here are lighter."}, "values": {"host_band_gap_in_HSE06_eV": 5.23, "stable_charges": [1, 0], "transition_levels": [{"charges": "+1/0", "rests_on": "the carrier's orbital in the distorted cell without it, which avoids self-interaction", "above_valence_band_eV": 0.4, "below_conduction_band_eV": 4.83, "kind": "hole localised at the defect"}], "formation_energy_with_fermi_level_at_valence_band_top_eV": {"+1": -0.97, "0": -0.57, "-1": 5.23}, "formation_energy_with_fermi_level_in_mid_gap_eV": -0.57, "growth_for_these_energies": {"chemical_potentials_from_elements_at_0_K_eV": {"Er": 0.0, "Ga": 0.0}}, "unpaired_electrons_outside_4f_shells": {"+1": 1, "0": 0}, "capture_of_a_carrier": {"charge_before": 1, "captures": "electron", "zero_phonon_line_eV": 4.82, "relaxation_energy_eV": 0.62, "mean_phonon_energy_meV": 70, "huang_rhys_factor": 8.9, "classical_barrier_to_nonradiative_capture_eV": 7.1, "emission_peak_if_radiative_eV": 4.2, "emission_width_at_300_K_eV": 0.53}}, "bader_charges": {"method": "Bader's partition of r²SCAN's density in our DFT code, on VASP's structures and spins, in units of e. They are usually much smaller than formal charges.", "by_the_cell's_charge": {"0": {"guest": 1.89, "atom_that_it_replaces": 1.65, "nearest_neighbours": [{"element": "N", "count": 4, "mean_charge": -2.35, "in_the_perfect_crystal": -2.29}]}}}, "second_code": {"method": "Our DFT code repeated the stable states in r²SCAN as single points on VASP's structures and spins, with its own PAW files and its own energies of the elements. It then searched each for a lower electronic state, with the spin free and the atoms held. The structures, the band edges, any change in a larger supercell and any hydrogen-like estimate are taken from the first calculation, so those aren't checked. For a localised carrier only the closed shell at its structure was repeated, since its energy is taken from that.", "levels_above_valence_band": {"(+1/0)": {"VASP_eV": 0.4, "dft_eV": 0.38, "difference_as_percent_of_the_gap": -0.6}}, "formation_energy_from_the_elements_in_mid_gap": {"VASP_eV": -0.85, "dft_eV": -0.57, "difference_as_percent": 33.1}, "search_by_charge": {"0": "It found no state more than 0.05 eV lower."}}}, "HSE06": {"method": {"name": "HSE06 supercell at one k-point, with the atoms relaxed from where r²SCAN left them after a search in PBEsol, and corrected for its size, with r²SCAN's changes of energy in a larger supercell of 128 atoms, with the 4f electrons of Er held in the core, as many as Er³⁺ has", "program": "Our DFT code, after the semilocal runs in VASP 6.6.1, with our own scripts for the search, the relaxations and the size correction", "known_error": "As it's run here, against 18 measured levels of s and p elements on a site (13 in Si or Ge), this method was 0.08 eV off on average, or 9% of the gap (36% at worst), and mostly too high, where guessing mid-gap is 32% off. That passed our mark. The tests of the method as it's run here weren't blind: the calculation, and our rules for which values count, were refined after results on those cases had been seen, though nothing was fitted to them. Any level at which the 4f shell of Er gains or loses an electron is missing, and so is any charge that needs one. It usually binds a localised hole less deeply than the study in r²SCAN does."}, "values": {"stable_charges": null, "transition_levels": null}}, "DD-RSH-CAM": {"method": {"name": "DD-RSH-CAM supercell at one k-point, with the atoms relaxed from where r²SCAN left them after a search in PBEsol, and corrected for its size, with r²SCAN's changes of energy in a larger supercell of 128 atoms, with the 4f electrons of Er held in the core, as many as Er³⁺ has", "program": "Our DFT code, after the semilocal runs in VASP 6.6.1, with our own scripts for the search, the relaxations and the size correction", "known_error": "As it's run here, against 16 measured levels of s and p elements on a site (13 in Si or Ge), this method was 0.10 eV off on average, or 10% of the gap (42% at worst), and mostly too high, where guessing mid-gap is 31% off. That passed our mark. It gave no value for 2 more. The tests of the method as it's run here weren't blind: the calculation, and our rules for which values count, were refined after results on those cases had been seen, though nothing was fitted to them. Any level at which the 4f shell of Er gains or loses an electron is missing, and so is any charge that needs one. Localised holes have come out over 1 eV too deep, which for Li in MgO is over 150% of the measured depth."}, "values": {"host_band_gap_eV": 5.99, "stable_charges": [1, 0], "transition_levels": [{"charges": "+1/0", "above_valence_band_eV": 0.67, "below_conduction_band_eV": 5.31}], "capture_of_a_carrier": {"charge_before": 1, "captures": "electron", "zero_phonon_line_eV": 5.31, "relaxation_energy_eV": 0.83, "mean_phonon_energy_meV": 71, "huang_rhys_factor": 11.7, "classical_barrier_to_nonradiative_capture_eV": 6.07, "emission_peak_if_radiative_eV": 4.49, "emission_width_at_300_K_eV": 0.61}}}}, "agreement": "The functionals r²SCAN and DD-RSH-CAM agree that this defect can turn positive (a donor level), and that it is stable at a charge of +1 and 0. A level counts here however deep it is, and needn't dope the crystal. The defect has no settled list of charges in HSE06. The one level that can be compared is (+1/0): r²SCAN and DD-RSH-CAM put it 8% and 11% of the way up their gaps, and differ by 3% of the gap. Levels that aren't settled in HSE06 are left out of this comparison, and may differ more. These results aren't independent: the hybrids start from r²SCAN's structures and spins, or from each other's, and try no other charge, and r²SCAN takes HSE06's band edges.", "formation_energy_from_the_elements_in_mid_gap": {"about": "The guest comes from its element at 0 K, and any atom that it replaces returns to its own, so no compound limits their chemical potentials. The Fermi level is in the middle of HSE06's gap, and each method has its own lowest charge there. The elements have r²SCAN's structures and magnetic orders in each method, but for weak moments and moves worth under 0.05 eV, and any change that r²SCAN found in a larger supercell is added in each. Unless it's noted otherwise, the r²SCAN and rev-vdW-DF2 values are VASP's, shifted by our DFT code's difference from it on single points in r²SCAN. The HSE06 value comes from the same code and supercells as its levels, with no dispersion forces. The rev-vdW-DF2 value comes from single points in VASP on r²SCAN's structures and spins, at each charge within 0.5 eV of the lowest in r²SCAN. HSE06's and rev-vdW-DF2's formation energies haven't been checked against measurements. The shift of VASP's values is 0.28 eV upwards. The 4f electrons of Er are held in the core, in the metal too, which may move all these values alike by some tenths of an eV.", "r²SCAN": {"program": "VASP, shifted towards our DFT code", "charge": 0, "energy_eV": -0.57}, "HSE06": {"no_value": "It isn't settled in this method."}, "rev-vdW-DF2": {"program": "VASP, shifted towards our DFT code", "charge": 0, "energy_eV": -0.38}, "agreement": {"on_the_sign": "they agree", "spread_eV": 0.19, "spread_as_percent_of_the_mean_size": 40}}, "explaining_quantities": {"about": "These are for the first supercell, and the charges that came out stable, except those whose energy is only an estimate. Each functional relaxes from the last one's structure, and stops once it's predicted to gain under 8 meV more (16 in r²SCAN, after its first step), so distances may be a few hundredths of an Å off its own minimum, or still the last one's. One k-point can split bonds that should be equal, by as much as 6% for a soft centre in a narrow gap, and so a splitting of that size doesn't show a real distortion. A guest's move off its site may be false too. Orbitals are Kohn–Sham ones at the supercell's one k-point, which misses the band edges, and count from that functional's own valence-band top with no correction for the cell's charge, so they aren't transition levels. The nearest atoms needn't all be bonded.", "host_band_edges_on_r²SCAN's_structure_with_the_mean_potentials_aligned": {"r²SCAN": {"valence_band_top_eV": 0.0, "conduction_band_bottom_eV": 4.48}, "HSE06": {"valence_band_top_eV": -0.63, "conduction_band_bottom_eV": 4.59}}, "host_static_permittivity_in_r²SCAN_principal_values": [8.0, 8.0, 9.3], "r²SCAN": {"moments_and_shares": "within VASP's atomic spheres", "nearest_atoms_of_the_replaced_atom_Å": {"N": [1.94, 1.94, 1.94, 1.95]}, "by_charge": {"+1": {"nearest_atoms_Å": {"N": [2.12, 2.12, 2.16, 2.18]}, "guest_off_its_site_Å": 0.16, "largest_move_of_a_host_atom_Å": 0.36, "percent_of_the_trapped_carrier_on_the_guest": 30}, "0": {"nearest_atoms_Å": {"N": [2.14, 2.14, 2.15, 2.18]}, "guest_off_its_site_Å": 0.05, "largest_move_of_a_host_atom_Å": 0.23, "the_cell's_moment_μB": 0, "highest_filled_orbital": {"eV": -0.12, "percent_on_the_guest": 11}, "lowest_empty_orbital": {"eV": 5.46, "percent_on_the_guest": 8}}}}, "HSE06": {"moments_and_shares": "Hirshfeld's and Voronoi's, in our DFT code", "nearest_atoms_of_the_replaced_atom_Å": {"N": [1.93, 1.93, 1.94, 1.95]}, "by_charge": {"0": {"is_settled": false, "nearest_atoms_Å": {"N": [2.14, 2.14, 2.15, 2.19]}, "guest_off_its_site_Å": 0.06, "largest_move_of_a_host_atom_Å": 0.23, "the_cell's_moment_μB": 0, "highest_filled_orbital": {"eV": -0.16, "percent_on_the_guest": 2}, "lowest_empty_orbital": {"eV": 6.2, "percent_on_the_guest": 5}}}}, "DD-RSH-CAM": {"moments_and_shares": "Hirshfeld's and Voronoi's, in our DFT code", "nearest_atoms_of_the_replaced_atom_Å": {"N": [1.93, 1.93, 1.94, 1.95]}, "by_charge": {"+1": {"nearest_atoms_Å": {"N": [2.13, 2.14, 2.19, 2.21]}, "guest_off_its_site_Å": 0.16, "largest_move_of_a_host_atom_Å": 0.41, "the_cell's_moment_μB": 1, "moment_on_the_guest_μB": 0.09, "highest_filled_orbital": {"eV": -0.23, "percent_on_the_guest": 1}, "lowest_empty_orbital": {"eV": 2.23, "percent_on_the_guest": 10}}, "0": {"nearest_atoms_Å": {"N": [2.14, 2.15, 2.15, 2.19]}, "guest_off_its_site_Å": 0.06, "largest_move_of_a_host_atom_Å": 0.23, "the_cell's_moment_μB": 0, "highest_filled_orbital": {"eV": -0.17, "percent_on_the_guest": 2}, "lowest_empty_orbital": {"eV": 7.04, "percent_on_the_guest": 3}}}}}, "structure": {"host": {"relaxed_in": "r²SCAN", "relaxed_by": "our DFT code", "cell": {"a": 10.019, "b": 6.231, "c": 7.364, "beta": 132.87}, "sites": [["Ga", "2a", 0, 0, 0], ["Al", "2a", 0.0854, 0, 0.6667], ["Al", "2a", 0.5012, 0, 0.0005], ["Al", "2a", 0.5827, 0, 0.666], ["Al", "4b", 0.2511, 0.2502, 0.5008], ["Al", "4b", 0.3348, 0.2494, 0.1681], ["N", "2a", 0.3109, 0, 0.0007], ["N", "2a", 0.3929, 0, 0.6667], ["N", "2a", 0.8052, 0, 1], ["N", "2a", 0.8928, 0, 0.6602], ["N", "4b", 0.0613, 0.2506, 0.5008], ["N", "4b", 0.1471, 0.2548, 0.1709]], "starting_structure": "an ordered model of a disordered alloy, made by putting other elements into a structure from the Materials Project or the Crystallography Open Database and relaxing it with the learned potential PET-OMat"}, "defect_in_r²SCAN": {"supercell_vectors_Å": [[-5.009, -6.231, -5.396], [5.009, -6.231, 5.396], [-5.01, -6.231, 5.398]], "the_16_nearest_atoms_from_the_guest_by_charge_Å": {"+1": [["N", 0.54, -1.82, 0.94], ["N", 0.55, -0.1, -2.05], ["N", 0.6, 1.8, 1.03], ["N", -2.18, -0.08, -0.05], ["N", 2.9, -0.08, -0.04], ["Al", 2.52, 1.53, 0.89], ["Al", 2.42, -1.7, 0.88], ["Al", 2.43, -0.09, -1.92], ["Al", -0.15, 3.14, -0.09], ["Al", -0.15, 1.52, 2.76], ["Al", -0.12, -1.7, 2.68], ["Al", -0.12, 1.47, -2.81], ["Al", -2.68, 1.48, 0.86], ["Al", -2.65, -1.65, 0.85], ["Al", -0.12, -3.25, -0.05], ["Al", -2.66, -0.09, -1.86]], "0": [["N", 0.63, 1.77, 1.04], ["N", 0.63, -1.77, 1.04], ["N", 0.64, 0.0, -2.05], ["N", -2.18, 0.0, 0.01], ["N", 2.98, 0.0, 0.02], ["Al", 2.48, 1.61, 0.95], ["Al", 2.49, -1.6, 0.95], ["Al", 2.5, 0.0, -1.85], ["Al", -0.04, -3.17, 0.03], ["Al", -0.04, -1.57, -2.75], ["Al", -0.04, 3.17, 0.03], ["Al", -0.04, 1.57, -2.75], ["Al", -2.62, 0.0, -1.81], ["Al", -2.61, -1.57, 0.93], ["Al", -0.05, 1.61, 2.75], ["Al", -0.05, -1.61, 2.75]]}}}, "notes": {"on all the methods": ["Charges from +2 to −2 were calculated, in a supercell of 64 atoms whose images lie 9.6 Å apart. There, at one mean-value k-point, away from Γ, VASP relaxed 33 defect structures with PBEsol, and then, with r²SCAN, the best at each charge that the defect held. A relaxation stops, often at its first step in the second functional, once it is predicted to gain under 4 meV more in the first or 8 meV in the second (16 after its first step), and that gain is counted. One that runs out of steps may have up to 50 meV left. The size correction (after Kumagai and Oba) uses a static permittivity of 8.0 to 9.3 by axis. Of the structures in PBEsol, 4 began from random distortions, at a charge of 0. Where PBEsol left other forms near the best there, the lowest few were relaxed in r²SCAN too. Last, one in PBEsol began from the best structure of a nearby charge. That stage found no clearly lower state that is counted.", "An electron that might trap itself beside it wasn't sought.", "Every value leaves out spin–orbit coupling, which in r²SCAN hardly changes the host's gap.", "The host was relaxed with its symmetry kept. On a coarser k-mesh that both codes took, VASP's gap with the supercell's PAW files differs from our DFT code's in HSE06 by −0.008 eV (−0.2%), and in DD-RSH-CAM by −0.045 eV (−0.7%). The conduction-band bottom is set by our DFT code's gap, so depths below it from VASP's cells would change by as much against VASP's own.", "DD-RSH-CAM's share of exact exchange comes from the electronic permittivity in r²SCAN, and wasn't made self-consistent. Fitted to the screening in the random-phase approximation on r²SCAN's bands, its inverse range is 1.44 Å⁻¹.", "The search can still miss a lower structure. In 91 settled defects of a random sample, twelve further random starting structures at each charge that they held lowered the least energy at some Fermi level by over 0.1 eV in 11, in r²SCAN's first supercell. The median of those falls was 0.4 eV (17% of the gap), and the largest 1.9 eV. Counting unstable charges too, 27 of 424 states fell by over 0.1 eV. This record's values include no such further random structures.", "To scale any error here, 0.1 eV is 1.9% of this crystal's gap in HSE06. The tests and other runs of ours that the methods' notes cite mostly used earlier builds of the programs."], "on r²SCAN": ["Aligned by the mean electrostatic potential, HSE06's valence-band top lies 0.63 eV below r²SCAN's, and its conduction-band bottom 0.11 eV above r²SCAN's, whose gap is 4.48 eV with the supercell's settings. Unless it is said below, a deep level stays put while those edges move, so its depth changes by that edge's shift.", "With r²SCAN, VASP also relaxed the states that are stable or nearly so in a larger supercell, of 128 atoms whose images lie 11.8 Å apart, and corrected them likewise. That changed their energies by +0.03 eV at +1 with the hole trapped and +0.07 eV at 0. The results include those changes, while the structures and the relaxation that follows a capture are the first cell's. Any other charge takes the change of the nearest one that was repeated without a trapped carrier. Counting from the valence-band top, the first cell alone gave (+1/0) at 0.37 eV.", "At the level (+1/0) the hole is localised on and around one N (one with 3 Al and 1 Er neighbours). Its energy is taken from the orbital that it empties, in the distorted cell with that orbital filled, since r²SCAN would spread it out, and moves with the valence-band top from r²SCAN to HSE06.", "At a charge of 0, it has 4 N at 2.14 to 2.18 Å, where Ga had 4 N at 1.94 Å. At a charge of +1 the defect has the localised hole. 42% of its orbital is on one N, with 30% on one Er nearby. The N's 3 bonds to Al, of 1.86 Å, lengthen by between 0.05 and 0.08 Å, and its bond to Er, of 2.14 Å, lengthens by 0.02 Å.", "At a charge of +1 the defect can capture an electron from the conduction-band bottom, which frees 4.82 eV. The atoms then move, by 1.9 amu^½ Å in mass-weighted distance, and give 0.62 eV to phonons, so the emission peaks at 4.20 eV. Of that relaxation, 0.22 eV is the correction for the cell's size, mostly for the ions' polarisation beyond it. The motion and its forces are only those within the cell. By the forces that set off that motion, the phonons' mean energy is 70 meV, and so the Huang–Rhys factor is 8.9. That makes the band 0.49 eV wide at half its height in the cold, and 0.53 eV at 300 K. The two states' parabolas cross 7.1 eV up, which is the classical barrier to capture without light. Any error in HSE06's gap passes into these energies. Stiff modes rule the phonons' mean energy, so the Huang–Rhys factor is a lower bound. This isn't the light of a transition within Er's own d or f shells, which wasn't calculated. In our tests of an earlier version of this method in GaN, emission peaks were 0.15 to 0.9 eV too low, or 4 to 26% of its gap.", "The 4f electrons of Er are held in the core, so any band edge, level or trapping that they would bring is left out.", "With the Fermi level at the valence-band top, the formation energy is 11.43 eV at a charge of −2. By these runs that charge is never stable, and in a larger cell the defect may not keep it.", "HSE06 often makes so wide a gap too narrow, by a few tenths of an eV or, in the widest, by over 2 eV, so levels may lie further from one edge or both than is given, and one just inside the true gap may be missed. The edges' error also passes into the formation energies of charged states, and of those with a shallow or localised carrier.", "The formation energies count from the elements at 0 K, and not from a real growth, since a compound that limits that is held out so that predictions can be checked on it. So they don't tell how readily the defect forms, and may be below zero.", "Only the nearest neighbours are listed, so longer bonds may be left out."], "on HSE06": ["Our DFT code then relaxed the perfect cell and six of the defect's structures in HSE06, on the same lattice. The perfect cell's atoms moved by up to 0.01 Å, which gained 0.01 eV, and the defect's structures were given the same moves beforehand. The valence-band top and the gap of 5.23 eV are HSE06's by our DFT code for the crystal's own cell, whose atoms were relaxed likewise, but on a k-mesh and with its symmetry kept. That hardly changed the gap.", "At each structure's end our DFT code searched for a lower electronic state, with the net spin free. The atoms were held in that search, so it can miss a state that is lower only once they have moved. For the states that count it found none more than 0.03 eV lower.", "With r²SCAN, VASP also relaxed the states that are stable or nearly so in a larger supercell, of 128 atoms whose images lie 11.8 Å apart, and corrected them likewise. That changed their energies by +0.03 eV at +1 and +0.07 eV at 0. HSE06 wasn't run in that cell, and its energies at those charges are given the same changes. Any other charge takes the change of the nearest one that was repeated without a trapped carrier. Where its own hole is spread and not trapped, that state takes the change of the one without it.", "Its levels in HSE06 aren't settled, since the study in r²SCAN, with self-interaction taken out, traps a hole on it, and the hybrid binds it less than that study does, and by under 0.6 eV if at all, starting from a structure from that study.", "Counting from the valence-band top, the study from r²SCAN's energies, in the same gap, has (+1/0) at 0.40 eV. That study's energy at a charge of +1 isn't plain r²SCAN's, whose self-interaction tends to spread a carrier. The trapped hole's energy is taken from its orbital, as calculated in the same structure without that carrier.", "These further numbers aren't settled. By HSE06's own states, at +2, +1, 0, −1 and −2, (+1/0) lies 0.07 eV above the valence-band top."], "on DD-RSH-CAM": ["Our DFT code then relaxed the perfect cell and seven of the defect's structures in DD-RSH-CAM, on the same lattice. The perfect cell's atoms moved by up to 0.01 Å, which gained 0.00 eV, and the defect's structures were given the same moves beforehand. The valence-band top and the gap of 5.99 eV are DD-RSH-CAM's by our DFT code for the crystal's own cell, whose atoms were relaxed likewise, but on a k-mesh and with its symmetry kept. That hardly changed the gap. DD-RSH-CAM's share of exact exchange falls from 100% at short range to 23% at long range, which is the inverse of the crystal's electronic permittivity, and is half way between at 0.3 Å.", "At each structure's end our DFT code searched for a lower electronic state, with the net spin free. The atoms were held in that search, so it can miss a state that is lower only once they have moved. For the states that count it found none more than 0.03 eV lower.", "With r²SCAN, VASP also relaxed the states that are stable or nearly so in a larger supercell, of 128 atoms whose images lie 11.8 Å apart, and corrected them likewise. That changed their energies by +0.03 eV at +1 and +0.07 eV at 0. DD-RSH-CAM wasn't run in that cell, and its energies at those charges are given the same changes. Any other charge takes the change of the nearest one that was repeated without a trapped carrier. Where its own hole is spread and not trapped, that state takes the change of the one without it.", "As the Fermi level rises through the gap, the defect's charge goes from +1 to 0. (+1/0) lies 0.67 eV above the valence-band top and 5.31 eV below the conduction-band bottom. No negative state was found to be stable in the gap (though the crossing (0/−1) lies only 0.34 eV inside the conduction band).", "Counting from the valence-band top, the study from r²SCAN's energies, in HSE06's gap of 5.2 eV, has (+1/0) at 0.40 eV. That puts (+1/0) 4.82 eV below HSE06's conduction-band bottom. That study's energy at a charge of +1 isn't plain r²SCAN's, whose self-interaction tends to spread a carrier. The trapped hole's energy is taken from its orbital, as calculated in the same structure without that carrier.", "At a charge of 0, it has 4 N at 2.14 to 2.19 Å, where Ga had 4 N at 1.94 Å. At a charge of +1, with one unpaired electron and 64% of the atoms' spin on one N, it has 4 N at 2.13 to 2.21 Å, where Ga had 4 N at 1.94 Å.", "The defect's own relaxation in DD-RSH-CAM gained 0.04 eV at +2, 0.16 eV at +1, 0.01 eV at 0, 0.02 eV at −1 and 0.02 eV at −2. With self-interaction taken out, the study in r²SCAN traps a hole 0.40 eV from the valence-band top, at a charge of +1. Methods can differ by half an eV or more on such a carrier, even on one structure.", "At a charge of +1 the defect can capture an electron from the conduction-band bottom, which frees 5.31 eV. The atoms then move, by 2.0 amu^½ Å in mass-weighted distance, and give 0.83 eV to phonons, so the emission peaks at 4.49 eV. Of that relaxation, 0.23 eV is the correction for the cell's size, mostly for the ions' polarisation beyond it. The motion and its forces are only those within the cell. By the forces that set off that motion, the phonons' mean energy is 71 meV, and so the Huang–Rhys factor is 12. That makes the band 0.57 eV wide at half its height in the cold, and 0.61 eV at 300 K. The two states' parabolas cross 6.1 eV up, which is the classical barrier to capture without light. Any error in DD-RSH-CAM's gap passes into these energies. Stiff modes rule the phonons' mean energy, so the Huang–Rhys factor is a lower bound. This isn't the light of a transition within Er's own d or f shells, which wasn't calculated. This hybrid's light, as it's calculated here, wasn't checked against measurement.", "The 4f electrons of Er are held in the core, so any band edge, level or trapping that they would bring is left out.", "The search can miss holes that are trapped on separate anions, and the hybrid was given a further start for them only where its notes say so, on one choice of atoms. So a state with several holes may lie lower than any here, by some tenths of an eV or more, which would move or add levels on the valence band's side.", "Only the nearest neighbours are listed, so longer bonds may be left out."]}, "run_times": ["HSE06 single point, with a search for lower states, in our DFT code (64 atoms): 99 s on 8 vCPUs (AMD EPYC).", "HSE06 relaxation, with a search for lower states, in our DFT code, 7 runs (64 atoms): 53 to 587 s each on 8 vCPUs (AMD EPYC, Intel Xeon).", "HSE06 band edges of the host in our DFT code (16 atoms): 16 s on 16 vCPUs (AMD EPYC).", "HSE06 relaxation of the host's own cell in our DFT code (16 atoms): 155 s on 8 vCPUs (Intel Xeon).", "HSE06 band edges of the host in our DFT code (16 atoms): 84 s on 8 vCPUs (Intel Xeon).", "DD-RSH-CAM single point, with a search for lower states, in our DFT code, 2 runs (64 atoms): 71 to 124 s each on 8 vCPUs (AMD EPYC, Intel Xeon).", "DD-RSH-CAM relaxation, with a search for lower states, in our DFT code, 8 runs (64 atoms): 70 to 1,712 s each on 8 vCPUs (AMD EPYC, Intel Xeon).", "DD-RSH-CAM band edges of the host in our DFT code (16 atoms): 28 s on 16 vCPUs (AMD EPYC).", "DD-RSH-CAM relaxation of the host's own cell in our DFT code (16 atoms): 94 s on 8 vCPUs (AMD EPYC).", "DD-RSH-CAM band edges of the host in our DFT code (16 atoms): 79 s on 8 vCPUs (AMD EPYC).", "r²SCAN single point, with a search for lower states, in our DFT code, 3 runs (64 atoms): 20 to 62 s each on 8 vCPUs (AMD EPYC, Intel Xeon).", "r²SCAN single point of a reference in our DFT code, 2 runs (2 to 4 atoms): 4 to 5 s each on 8 vCPUs (AMD EPYC)."]}